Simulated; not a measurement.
{"formula": "BP", "crystal": "BP", "space_group": "F-43m", "property": "how much a point defect lowers the lattice thermal conductivity", "of": {"defect": "La on B's site", "site": "4a (0, 0, 0)", "charge": 1, "unpaired_electrons": 1, "guest's_distance_from_that_site_in_r²SCAN_Å": 0.71, "masses_amu": {"La": 138.9, "B": 10.8}, "1e20_per_cm3_as_percent_of_the_atoms": 0.12}, "series": ["Defects on B's site in BP, at a charge of +1, as scatterers of heat", "La on B's site in BP, at each charge, as a scatterer of heat", "La on B's site in different crystals, at a charge of +1, as a scatterer of heat"], "method": {"programs": "VASP 6.6.1 for the forces, phono3py 4.13 for three-phonon scattering and the Boltzmann equation, FourPhonon 1.3 for four-phonon scattering, and our own scripts for the sum over the three lowest branches, isotope scattering (by Tamura's formula), relaxations, force constants and T-matrix", "steps": ["The defect's spin and starting structure were taken from a separate search of ours in VASP, among several structures. By that search's energies in r²SCAN, set against HSE06's band edges, this is its stable charge for Fermi levels from 0 to 0.65 eV above the valence-band top, in a gap of 1.96 eV.", "It was relaxed in r²SCAN in supercells of 64 and 216 sites, and from r²SCAN's structure in HSE06 and in PBEsol in 64, each at that method's own lattice constants, in a uniform background charge, with its spin held. Since one k-point can distort a defect in the small supercell, r²SCAN relaxed it there with 4 symmetric ones, and the force that one alone then leaves was taken out of the other two methods' relaxations. Its distances and stretching constants are given for the large supercell in r²SCAN, and for the small one in the other two. ", "In each of those, force constants were calculated for the guest and its first neighbours, and for any far-moved or spin-bearing atoms and their neighbours, by moves of ±0.02 Å, with symmetry used for equivalent atoms. In r²SCAN's small supercell that was done for the nearest 19 atoms, out to about the second neighbours, and every method takes the outer ones' part from there. HSE06 and PBEsol take the change from the small supercell to the large one from r²SCAN. Further out, to about 9 Å, the change in the force constants comes from the defect's strain and the pure crystal's third-order constants.", "Each phonon's rate of scattering is the T-matrix's, which holds to all orders for one defect in an endless crystal (after Mingo and others, 2010). It's averaged over the defect's orientations, multiplied by the concentration, and added to the phonon's other rates. A rate that is given for a frequency is a weighted mean over the phonons within about 12% of it, each scaled to it as the fourth power (or within about 20% and as the square, for the pure crystal's). So near a sharp resonance it can be far from the rate at that very frequency. Mass and bonds interfere, so their separate parts don't add up to the whole. A resonance here is a frequency at which one scattering channel's phase shift rises through an odd multiple of π/2, where that channel scatters as strongly as it can. It may be sharp or very broad, and is counted only if the shift goes on by at least 0.1π before it falls back. The shifts are found with the crystal's spectrum smoothed over about 0.2% of its highest frequency, so a resonance that needs a sharper feature of that spectrum, such as a flat band's edge, isn't counted. In 200 tests on coarser grids of frequencies and wavevectors, 96% gave the same result within 3%. In the others the lowest resonance moved by up to 60%, or was found on only one grid.", "The pure crystal was relaxed in each method, at 0 K and with no thermal expansion. HSE06's was relaxed in r²SCAN with the hybrid's change in the forces and stress added, as found in a supercell of 64 atoms.", "Its harmonic force constants come from moving each atom by ±0.02 Å, in r²SCAN in a supercell of 216 atoms. HSE06's and PBEsol's are those, plus the method's own difference from r²SCAN in 64 atoms. Each supercell has one k-point, away from Γ, and a cutoff of 420 eV. The dipoles' long-range part has VASP's Born charges in PBEsol, and the electronic permittivity in r²SCAN from our DFT code.", "Its third- and fourth-order constants were fitted to the forces in small, randomly shaken supercells, in r²SCAN and in PBEsol. HSE06 has no fit of its own. It takes r²SCAN's, with the third order multiplied by 1.04, the ratio of the two methods' cubic forces in one shaken supercell.", "The conductivity is the lattice's alone, with three-phonon, four-phonon and natural isotope scattering, and is a mean over directions unless one is named. Relaxation times were summed over a mesh of 29,791 wavevectors, except in the three lowest branches, which our own script summed over 6,000 distinct ones that crowd towards Γ. There the three- and four-phonon rates are interpolated, with the three-phonon ones near Γ calculated on meshes two and four times as fine. For longer waves than were calculated, both are taken to fall as the square of the frequency. What the full solution of the Boltzmann equation adds to the relaxation times' result was taken from a mesh of 9,261 wavevectors, and the tunnelling between branches was added."], "known_error": "This method missed our pass mark against measurements at 300 K. For 11 impurities that give few free carriers, r²SCAN's added thermal resistivity is typically off by a factor of 1.6, either way, where the mark was 1.5. The worst three are off by 2.5 to 3, and the conductivity itself typically by 22%. Of 21 pairs of their samples that differ clearly, 15 are in the right order. A twelfth impurity gave no result. It's much worse for dopants that give free carriers. For five in Si, 3C-SiC and GaN, the measured added resistivity is typically four times r²SCAN's, and can be far more, probably because the carriers' own scattering is left out. So these values aren't those of a crystal with that many free carriers. The change in the force constants is cut off beyond the nearest atoms, in every method alike. Against r²SCAN's own forces for a frozen sound wave, on ten dopants, that put the bonds' part of the scattering off by about 10% in the middle of the acoustic band, and by a typical factor of 1.5 (2.7 at worst) at the lowest frequencies tested, either way. Against published calculations of 12 defects, r²SCAN's added resistivity is within 40% for nine. For three shallow dopants it's about two to four times smaller than theirs, which we haven't explained."}, "results": {"r²SCAN": {"mean_conductivity_at_300_K_without_free_carriers_W_per_m_K": {"pure": 452, "1e17 per cm³": 445, "1e18 per cm³": 410, "1e19 per cm³": 276, "1e20 per cm³": 93.5, "1e21 per cm³": 23.8}, "defects_per_cm3_that_lower_it_by": {"a tenth": 1.1e+18, "half": 1.8e+19}, "with_1e20_defects_per_cm3": {"fall_at_300_K_percent": 79, "added_thermal_resistivity_at_300_K_m_K_per_kW": 8.5, "conductivity_at_300_K_with_part_of_the_scattering_W_per_m_K": {"the change of mass alone": 129, "the change of the bonds alone": 119}, "other_conductivities_W_per_m_K": {"at 200 K": {"pure": 903, "with_defects": 120}, "at 400 K": {"pure": 297, "with_defects": 79.9}, "at 600 K": {"pure": 177, "with_defects": 64.0}, "with boundaries that limit free paths to 20 nm, at 300 K": {"pure": 34.1, "with_defects": 23.5}, "with boundaries that limit free paths to 100 nm, at 300 K": {"pure": 105, "with_defects": 45.6}, "with boundaries that limit free paths to 1000 nm, at 300 K": {"pure": 272, "with_defects": 65.0}}, "below_which_half_of_the_heat_is_carried_by_relaxation_times_at_300_K": {"frequency_THz": {"pure": 5.7}, "free_path_nm": {"pure": 540}}, "mean_scattering_rates_of_phonons_at_300_K_per_ns": {"1.5 THz": {"by_the_defects": 2.8, "by_their_mass_alone": 0.75, "by_their_bonds_alone": 0.51, "in_the_pure_crystal": 2.3}, "2 THz": {"by_the_defects": 47, "by_their_mass_alone": 3.0, "by_their_bonds_alone": 2.4, "in_the_pure_crystal": 4.8}, "3 THz": {"by_the_defects": 240, "by_their_mass_alone": 37, "by_their_bonds_alone": 130, "in_the_pure_crystal": 7.2}, "4 THz": {"by_the_defects": 53, "by_their_mass_alone": 570, "by_their_bonds_alone": 200, "in_the_pure_crystal": 6.8}, "6 THz": {"by_the_defects": 120, "by_their_mass_alone": 100, "by_their_bonds_alone": 160, "in_the_pure_crystal": 15}, "8 THz": {"by_the_defects": 170, "by_their_mass_alone": 73, "by_their_bonds_alone": 170, "in_the_pure_crystal": 36}}}, "lowest_resonance": {"frequency_THz": 1.2}, "the_guest's_neighbours": [{"to": "2 P", "distance_Å": 2.53, "stretching_constant_eV_per_Å2": 12.5}, {"to": "1 P", "distance_Å": 2.62, "stretching_constant_eV_per_Å2": 11.3}, {"to": "1 P", "distance_Å": 2.73, "stretching_constant_eV_per_Å2": 8.6}, {"to": "1 B", "distance_Å": 2.77, "stretching_constant_eV_per_Å2": 3.1}], "B's_neighbours_in_the_pure_crystal": [{"to": "4 P", "distance_Å": 1.96, "stretching_constant_eV_per_Å2": 9.3}], "principal_stiffnesses_against_moving_that_atom_alone_eV_per_Å2": {"La": [6.6, 17.6, 24.9], "B in the pure crystal": [19.9, 19.9, 19.9]}}, "HSE06": {"mean_conductivity_at_300_K_without_free_carriers_W_per_m_K": {"pure": 513, "1e17 per cm³": 506, "1e18 per cm³": 463, "1e19 per cm³": 301, "1e20 per cm³": 101, "1e21 per cm³": 27.0}, "defects_per_cm3_that_lower_it_by": {"a tenth": 1e+18, "half": 1.6e+19}, "with_1e20_defects_per_cm3": {"fall_at_300_K_percent": 80, "added_thermal_resistivity_at_300_K_m_K_per_kW": 8.0, "conductivity_at_300_K_with_part_of_the_scattering_W_per_m_K": {"the change of mass alone": 140, "the change of the bonds alone": 131}, "other_conductivities_W_per_m_K": {"at 200 K": {"pure": 1010, "with_defects": 134}, "at 400 K": {"pure": 339, "with_defects": 85.5}, "at 600 K": {"pure": 202, "with_defects": 68.3}, "with boundaries that limit free paths to 20 nm, at 300 K": {"pure": 35.3, "with_defects": 24.3}, "with boundaries that limit free paths to 100 nm, at 300 K": {"pure": 112, "with_defects": 47.4}, "with boundaries that limit free paths to 1000 nm, at 300 K": {"pure": 305, "with_defects": 66.8}}, "below_which_half_of_the_heat_is_carried_by_relaxation_times_at_300_K": {"frequency_THz": {"pure": 5.9}, "free_path_nm": {"pure": 550}}, "mean_scattering_rates_of_phonons_at_300_K_per_ns": {"1.5 THz": {"by_the_defects": 81, "by_their_mass_alone": 0.73, "by_their_bonds_alone": 0.51, "in_the_pure_crystal": 2.2}, "2 THz": {"by_the_defects": 43, "by_their_mass_alone": 2.9, "by_their_bonds_alone": 2.0, "in_the_pure_crystal": 4.2}, "3 THz": {"by_the_defects": 170, "by_their_mass_alone": 35, "by_their_bonds_alone": 31, "in_the_pure_crystal": 6.2}, "4 THz": {"by_the_defects": 64, "by_their_mass_alone": 540, "by_their_bonds_alone": 340, "in_the_pure_crystal": 6.6}, "6 THz": {"by_the_defects": 120, "by_their_mass_alone": 100, "by_their_bonds_alone": 150, "in_the_pure_crystal": 12}, "8 THz": {"by_the_defects": 170, "by_their_mass_alone": 74, "by_their_bonds_alone": 170, "in_the_pure_crystal": 32}}}, "lowest_resonance": {"frequency_THz": 1.6}, "the_guest's_neighbours": [{"to": "1 P", "distance_Å": 2.54, "stretching_constant_eV_per_Å2": 13.0}, {"to": "1 P", "distance_Å": 2.54, "stretching_constant_eV_per_Å2": 11.0}, {"to": "1 P", "distance_Å": 2.58, "stretching_constant_eV_per_Å2": 12.5}, {"to": "1 B", "distance_Å": 2.68, "stretching_constant_eV_per_Å2": 4.0}, {"to": "1 B", "distance_Å": 2.72, "stretching_constant_eV_per_Å2": 3.5}, {"to": "1 P", "distance_Å": 2.75, "stretching_constant_eV_per_Å2": 8.4}], "B's_neighbours_in_the_pure_crystal": [{"to": "4 P", "distance_Å": 1.96, "stretching_constant_eV_per_Å2": 10.1}], "principal_stiffnesses_against_moving_that_atom_alone_eV_per_Å2": {"La": [7.9, 18.1, 24.0], "B in the pure crystal": [21.0, 21.0, 21.0]}}, "PBEsol": {"mean_conductivity_at_300_K_without_free_carriers_W_per_m_K": {"pure": 475, "1e17 per cm³": 468, "1e18 per cm³": 427, "1e19 per cm³": 278, "1e20 per cm³": 96.3, "1e21 per cm³": 26.4}, "defects_per_cm3_that_lower_it_by": {"a tenth": 9.8e+17, "half": 1.6e+19}, "with_1e20_defects_per_cm3": {"fall_at_300_K_percent": 80, "added_thermal_resistivity_at_300_K_m_K_per_kW": 8.3, "conductivity_at_300_K_with_part_of_the_scattering_W_per_m_K": {"the change of mass alone": 131, "the change of the bonds alone": 125}, "other_conductivities_W_per_m_K": {"at 200 K": {"pure": 938, "with_defects": 131}, "at 400 K": {"pure": 314, "with_defects": 80.4}, "at 600 K": {"pure": 187, "with_defects": 63.4}, "with boundaries that limit free paths to 20 nm, at 300 K": {"pure": 33.5, "with_defects": 23.2}, "with boundaries that limit free paths to 100 nm, at 300 K": {"pure": 104, "with_defects": 44.7}, "with boundaries that limit free paths to 1000 nm, at 300 K": {"pure": 280, "with_defects": 62.7}}, "below_which_half_of_the_heat_is_carried_by_relaxation_times_at_300_K": {"frequency_THz": {"pure": 5.5}, "free_path_nm": {"pure": 600}}, "mean_scattering_rates_of_phonons_at_300_K_per_ns": {"1.5 THz": {"by_the_defects": 12, "by_their_mass_alone": 0.85, "by_their_bonds_alone": 0.51, "in_the_pure_crystal": 2.5}, "2 THz": {"by_the_defects": 49, "by_their_mass_alone": 3.5, "by_their_bonds_alone": 2.0, "in_the_pure_crystal": 4.5}, "3 THz": {"by_the_defects": 260, "by_their_mass_alone": 49, "by_their_bonds_alone": 30, "in_the_pure_crystal": 5.9}, "4 THz": {"by_the_defects": 56, "by_their_mass_alone": 620, "by_their_bonds_alone": 300, "in_the_pure_crystal": 6.4}, "6 THz": {"by_the_defects": 140, "by_their_mass_alone": 83, "by_their_bonds_alone": 160, "in_the_pure_crystal": 13}, "8 THz": {"by_the_defects": 160, "by_their_mass_alone": 68, "by_their_bonds_alone": 150, "in_the_pure_crystal": 41}}}, "lowest_resonance": {"frequency_THz": 1.7}, "the_guest's_neighbours": [{"to": "1 P", "distance_Å": 2.56, "stretching_constant_eV_per_Å2": 11.7}, {"to": "1 P", "distance_Å": 2.56, "stretching_constant_eV_per_Å2": 10.3}, {"to": "1 P", "distance_Å": 2.59, "stretching_constant_eV_per_Å2": 11.1}, {"to": "1 B", "distance_Å": 2.66, "stretching_constant_eV_per_Å2": 4.0}, {"to": "1 B", "distance_Å": 2.7, "stretching_constant_eV_per_Å2": 3.4}, {"to": "1 P", "distance_Å": 2.76, "stretching_constant_eV_per_Å2": 7.6}], "B's_neighbours_in_the_pure_crystal": [{"to": "4 P", "distance_Å": 1.96, "stretching_constant_eV_per_Å2": 9.5}], "principal_stiffnesses_against_moving_that_atom_alone_eV_per_Å2": {"La": [8.2, 16.8, 21.8], "B in the pure crystal": [19.6, 19.6, 19.6]}}}, "agreement": "At 300 K, 1e20 of these defects per cm³ lower the mean conductivity by 79% in r²SCAN, 80% in HSE06 and 80% in PBEsol. So the methods agree closely on the added resistivity, whose largest value is 1.07 times the smallest. Beside that of the B that it replaces, the guest's mean stiffness is 18% lower in r²SCAN, 21% lower in HSE06 and 20% lower in PBEsol. In every method the changes of mass and of the bonds scatter about equally. The lowest resonance is at 1.2 THz in r²SCAN, 1.6 THz in HSE06 and 1.7 THz in PBEsol.", "structure": {"host": {"cell_in_Å": {"r²SCAN": {"a": 4.532}, "HSE06": {"a": 4.516}, "PBEsol": {"a": 4.521}}, "sites_in_r²SCAN": [["B", "4a", 0.0, 0.0, 0.0], ["P", "4c", 0.25, 0.25, 0.25]], "starting_structure": "a measured one from the Crystallography Open Database"}, "the_guest's_place_in_r²SCAN_as_fractions_of_the_cell": [0.973, 0.037, 0.151], "nearby_atoms_in_r²SCAN_in_Å_from_the_guest_with_x_along_a_and_y_in_the_plane_of_a_and_b": [["La", 0.0, 0.0, 0.0], ["P", 1.81, 1.5, 0.91], ["P", -1.52, -1.83, 0.87], ["P", -1.16, 1.09, -2.08], ["P", 1.33, -1.39, -1.94], ["B", 0.15, 2.2, 1.68], ["B", -2.24, -0.19, 1.67], ["B", 2.47, -0.17, 1.65], ["B", 0.12, -2.51, 1.64], ["P", -1.0, 0.96, 2.75], ["B", -2.15, 2.1, -0.72], ["P", 1.25, -1.29, 2.73], ["B", 2.49, 2.2, -0.74], ["P", -0.99, 3.24, 0.44], ["P", -3.28, 0.94, 0.44], ["B", -2.24, -2.53, -0.75], ["B", 2.41, -2.45, -0.7]]}, "notes": {"on all the methods": ["These values are for this defect alone, spread at random, with no clusters or precipitates. The higher concentrations may be far more than the crystal can dissolve.", "A charged defect comes with free carriers or with other defects that balance its charge, and their own scattering is left out, as is any heat that carriers conduct. For a shallow dopant, the free carriers can scatter more than the dopant does.", "Scattering by the defect's spin, or by its hopping between equivalent distortions, is left out.", "In r²SCAN the guest has moved 0.7 Å off the site of the B that it replaces, so it isn't a plain substitution.", "Spin–orbit coupling is left out.", "In r²SCAN, the added resistivity at 1e20 per cm³ changes by 0.17% without the finest mesh of wavevectors, by relaxation times, and by 2% if the second neighbours' own force constants come from the strain alone.", "The pure crystal's own force constants and scattering rates were calculated once beforehand, in 77 core-hours, which the runs below leave out.", "VASP prints its BRMIX warning once in a charged cell's first, rough run, since that starts from neutral atoms' density. That one is harmless."], "on r²SCAN": ["The guest is held so loosely that it would move by 0.18 Å (root mean square) along its softest direction at 300 K, against 0.05 Å in the pure crystal. Harmonic force constants describe that poorly, so these values are rough."], "on PBEsol": ["Its highest filled level lies only 0.28 eV below the lowest empty one of that spin. The force constants are sensitive to that gap, and phonons may also scatter by exciting the electrons, which is left out."]}, "run_times": ["r²SCAN relaxation in VASP, 4 runs (64 to 216 atoms): 700 to 1,594 s each on 32 vCPUs (AMD EPYC, Intel Xeon).", "r²SCAN relaxation in VASP (64 atoms): 70 s on 16 vCPUs (AMD EPYC).", "r²SCAN force constants in VASP, 2 runs (64 atoms): 1,469 to 2,768 s each on 16 vCPUs (AMD EPYC).", "the change in the force constants, and the supercell's stability, 4 runs: 2 s each on 4 vCPUs (AMD EPYC).", "r²SCAN force constants in VASP, 11 runs (216 atoms): 1,085 to 1,677 s each on 32 vCPUs (AMD EPYC, Intel Xeon).", "the T-matrix, and the Boltzmann equation in phono3py, 3 runs: 302 to 436 s each on 16 vCPUs (AMD EPYC, Intel Xeon).", "the scattering's phase shifts, for any resonances, 3 runs: 90 to 114 s each on 16 vCPUs (AMD EPYC).", "HSE06 relaxation in VASP (64 atoms): 1,103 s on 16 vCPUs (AMD EPYC).", "HSE06 single point, with the orbitals' phases, in VASP (64 atoms): 307 s on 16 vCPUs (AMD EPYC).", "HSE06 force constants in VASP, 5 runs (64 atoms): 1,358 to 2,585 s each on 16 vCPUs (AMD EPYC, Intel Xeon).", "PBEsol relaxation in VASP (64 atoms): 285 s on 16 vCPUs (AMD EPYC).", "PBEsol force constants in VASP (64 atoms): 1,452 s on 16 vCPUs (AMD EPYC)."]}